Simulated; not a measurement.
{"formula": "MgAuGa3", "space_group": "P2_1/m", "property": "optical response and colour of a metal", "method": {"name": "r²SCAN", "program": "dft", "known_error": "In our tests on 21 metals, its reflectance near 633 nm missed the measured one by 4 percentage points in the median, but by 19 to 28 in copper, TiN and AuAl₂, and in an earlier test by 38 in VN."}, "notes": ["The spectrum is that of independent particles, without local fields or spin–orbit coupling. The free electrons' damping isn't calculated, but taken as 0.1 eV. The transitions between bands are smeared by 0.1 eV, and their lifetimes, which would smooth peaks and dips, are left out.", "A reflectance is a flat surface's at normal incidence, and the colour is that of its mirror reflection in daylight. They and ε are means over polarisations. The film is free-standing and has that mean ε, and the sunlight is AM1.5G. The sphere is far smaller than the wavelength, and a value for a range is a mean over photon energy.", "r²SCAN puts the filled d bands of Au too high, so any transitions from them begin too low, in a true metal by some tenths of an eV.", "The lowest plasmon is taken as the first energy at which ε₁ rises through zero with an ε₂ under 2, or under 5 if that zero is sharp. The strongest peak of energy loss can lie far higher. Over 8 eV ε₁ often grazes zero, so the plasmon can be many eV wide, and another zero could have counted. Its energy hasn't been tested against measurement."], "structure": {"cell": {"a": 5.46, "b": 5.296, "c": 6.275, "beta": 97.68}, "sites": [["Mg", "2e", 0.1309, 0.25, 0.3905], ["Au", "2e", 0.6664, 0.25, 0.5441], ["Ga", "2e", 0.9512, 0.25, 0.9071], ["Ga", "4f", 0.3693, 0.0049, 0.8193]], "relaxed_in": "r²SCAN", "starting_structure": "a calculated one from the Alexandria database"}, "values": {"unscreened_plasma_energy_of_free_electrons_eV": 5.65, "least_unscreened_plasma_energy_over_polarisations_eV": 4.46, "polarisation_of_plasmon_and_onset": "in the direction in which the crystal conducts best", "lowest_plasmon_eV": 13.66, "interband_onset_eV": null, "reflectance_percent": {"450 nm": 76, "550 nm": 75, "633 nm": 75, "650 nm": 75}, "permittivity_at_633_nm": {"ε1": -23, "ε2": 41}, "interband_ε2": {"0.5 eV": 93, "0.75 eV": 75, "1 eV": 60, "1.25 eV": 57, "1.5 eV": 56, "2 eV": 38, "3 eV": 15, "5 eV": 3.3}, "plasmonic_quality_−ε1/ε2_at_633_nm": 0.57, "colour_CIELAB": {"L*": 90, "a*": 0, "b*": -1, "C*": 1}, "sunlight_absorbed_by_an_opaque_piece_percent": 26, "daylight_through_a_10_nm_film_percent": 10, "width_of_hyperbolic_range_eV": 0.0, "absorption_of_a_small_sphere_in_water_um2_per_um3": {"400 to 700 nm": 7.0, "700 to 1350 nm": 2.3}, "mean_interband_ε2_from_800_to_2500_nm": 66}, "ground_state": {"method": "r²SCAN", "program": "dft", "energy_above_hull_meV_per_atom": 56, "magnetic_order": "none"}, "notes_on_the_results": {"notes": ["The free electrons' plasma energy is 5.65 eV (6.4 along b, 5.9 at 32° from c and 4.5 at 39° from a). The plasmon is given for light polarised in the direction in which the crystal conducts best. With the transitions between bands, the lowest plasmon lies at 13.66 eV, where that polarisation's ε₁ rises through zero and ε₂, with the free electrons' part, is 0.75.", "For light polarised in the direction in which the crystal conducts best, the ε₂ of the transitions between bands is already over 1 at 0.3 eV, the lowest energy that is looked at, so no onset is given. A clear window, in which it stays under 1 just above the plasmon, is looked for only where the plasmon lies under 5 eV.", "At 633 nm, by axis, ε is −33 + 35i along b, −27 + 43i at 16° from a and −10 + 45i at 24° from c. Depending on the polarisation, the reflectance runs from 69 to 80%, a contrast of 10 points by the unrounded values.", "The absorption of a small sphere of it in water has no strong, clear peak between 0.5 and 5 eV, but rises to 96 μm² per μm³ by 5 eV. The sphere's plasmon needs ε₁ near −3.5 and a small ε₂.", "From 0.66 eV to 1.64 eV, ε₁ is negative for one polarisation and positive for another. But to count as hyperbolic it has to be larger in size than ε₂ in both, and no such range is 0.05 eV wide. Within that stretch it comes nearest at 1.20 eV, where ε is −37 + 67i along b and 22 + 52i at 33° from a."]}, "run_times": {"this_property": ["r²SCAN single point with independent-particle optics (10 atoms, 336 k-points, 168-point k-mesh for the optics, 124 bands, k·p interpolation between the k-points): 42 s on 16 vCPUs (AMD EPYC)."]}}